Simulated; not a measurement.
{"formula": "Mg2Ga3Al3", "space_group": "Pmmm", "property": "relaxed structure and formation energy", "method": {"name": "r²SCAN", "program": "dft", "known_error": "On alloys and other crystals with few anions or none in our tests, it missed measured formation enthalpies by 0.05 eV per atom and volumes by 1.5% on average. Its competing phases and elements may have used any of our builds. Put on one zero, their energies agreed within 0.13 meV per atom in nine of ten, but about one magnetic run in fifty ended in another state."}, "notes": ["A learned potential took the relaxation's first steps, and DFT finished it. No distortion of lower symmetry was looked for, except any that an order of spins or orbitals brings, so the crystal may be unstable against one.", "The hull is built from a list of measured and predicted phases of these elements, in the same method. Most of those were relaxed by a learned potential and then loosely by DFT, which in a few left the potential's cell as it was.", "The states at the Fermi level are averaged over about 0.1 eV.", "A label such as Ga1 counts that element's sites, in the structure's order.", "The formation energy is relative to hcp Mg, α-Ga and fcc Al.", "Our list of phases has no other structure of this formula, so none was compared."], "values": {"formation_energy_eV_per_atom": -0.015, "energy_above_hull_meV_per_atom": 85, "cohesive_energy_eV_per_atom": 2.85, "band_gap_eV": 0.0, "states_at_fermi_level_per_eV_per_atom": 0.34, "unenhanced_sommerfeld_coefficient_mJ_per_K2_per_mol_of_atoms": 0.8, "density_g_per_cm3": 4.05, "volume_Å3_per_atom": 17.36, "magnetic_order": "none", "dimensions_of_bonding": 3, "is_polar": false, "nearest_neighbours_Å": {"Ga–Al": 2.86, "Al–Al": 2.87, "Mg–Ga": 2.87}, "neighbours": {"Mg": "6 Ga (4 at 2.87 and 2 at 2.89 Å) and 6 Al (2 at 2.92, 2 at 2.93 and 2 at 2.96 Å) [cuboctahedron]", "Ga1": "4 Al at 2.87 Å, 4 Mg at 2.89 Å and 4 Ga at 2.99 Å [cuboctahedron]", "Ga2": "6 Al (2 at 2.86, 2 at 2.89 and 2 at 2.96 Å), 4 Mg at 2.87 Å and 2 Ga at 2.99 Å [cuboctahedron]", "Al1": "4 Al at 2.87 Å, 4 Ga at 2.89 Å and 4 Mg at 2.93 Å [cuboctahedron]", "Al2": "8 Ga (4 at 2.87 and 4 at 2.96 Å) and 4 Mg at 2.92 Å [cuboctahedron]", "Al3": "4 Ga at 2.86 Å, 4 Al at 2.87 Å and 4 Mg at 2.96 Å [cuboctahedron]"}, "lowest_mixture_of_other_formulas": [{"formula": "MgGa2", "space_group": "P6_3/mmc", "share_of_atoms": 0.375, "formation_energy_eV_per_atom": -0.149, "structure_is_from": "the Materials Project"}, {"formula": "MgGaAl", "space_group": "Pnma", "share_of_atoms": 0.375, "formation_energy_eV_per_atom": -0.119, "structure_is_from": "Alexandria"}, {"formula": "Al", "share_of_atoms": 0.25}], "energy_above_that_mixture_meV_per_atom": 85}, "structure": {"cell": {"a": 4.014, "b": 4.102, "c": 8.435}, "sites": [["Mg", "2q", 0, 0, 0.2465], ["Ga", "1b", 0.5, 0, 0], ["Ga", "2t", 0.5, 0.5, 0.2581], ["Al", "1d", 0.5, 0, 0.5], ["Al", "1e", 0, 0.5, 0], ["Al", "1g", 0, 0.5, 0.5]], "relaxed_in": "r²SCAN", "before_relaxation": {"source": "a calculated one from the Alexandria database", "space_group": "Pmmm", "cell": {"a": 3.961, "b": 4.223, "c": 8.682}, "sites": [["Mg", "2q", 0, 0, 0.2471], ["Ga", "1b", 0.5, 0, 0], ["Ga", "2t", 0.5, 0.5, 0.2592], ["Al", "1d", 0.5, 0, 0.5], ["Al", "1e", 0, 0.5, 0], ["Al", "1g", 0, 0.5, 0.5]]}}, "notes_on_the_results": {"notes": ["No moments survive from a start with parallel spins."]}, "run_times": {"relaxation_and_ground_state": ["The learned potential PET-MAD, first guess at the structure, which DFT may not use (8 atoms): 10 s on 4 vCPUs (AMD EPYC).", "r²SCAN single point, 4 runs (8 atoms): from 7 s (216 k-points, light settings) to 17 s (576 k-points) on 4 vCPUs (AMD EPYC), summing to 45 s.", "r²SCAN relaxation, 2 runs (8 atoms): 6 s (294 k-points, 8 steps) and 12 s (576 k-points, 5 steps) on 16 vCPUs (AMD EPYC).", "r²SCAN single point with band energies (8 atoms, 320 k-points, bands at 275 k-points): 7 s on 16 vCPUs (AMD EPYC).", "Together these used 10 vCPU-minutes."]}}